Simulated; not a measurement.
{"formula": "Li3InRh2O6", "space_group": "C2/m", "property": "effective masses", "method": {"name": "r²SCAN without spin–orbit coupling or phonons, as the bare bands' conductivity masses, averaged over each edge's carriers at 300 K", "program": "The DFT code and BoltzTraP2 26.3.1"}, "notes": ["A carrier's mass is the harmonic mean over directions.", "The distance to the next band is the least at one k-point, among the states within 0.1 eV of the edge.", "Spin–orbit coupling on its heavy atoms can change the masses markedly.", "Coordinates of k are in the reciprocal axes of the conventional cell.", "The remaining notes are on the crystal's structure and ground state.", "The gap of an oxide of Zn, Cd, In or tetravalent Sn in r²SCAN is often half the real one."], "caution": "Some of these results are doubtful; see the notes after them.", "values": {"electron_mass_mₑ": 1.6, "electron_masses_by_direction_mₑ": {"at 16° from [101]": 1.2, "along b": 1.3, "at 14° from [10−1]": 3.0}, "electron_density_of_states_mass_mₑ": 2.5, "effective_density_of_conduction_states_at_300_K_per_cm3": 9.6e+19, "conduction_bottom_at": "near k = (0.19, 1, 0.34)", "distance_to_the_next_conduction_band_eV": 0.35, "hole_mass_mₑ": 6.1, "hole_masses_by_direction_mₑ": {"at 17° from a": 3.3, "along b": 8.2, "at 17° from the normal to the ab plane": 15}, "hole_density_of_states_mass_mₑ": 17, "effective_density_of_valence_states_at_300_K_per_cm3": 1.8e+21, "valence_top_at": "near k = (0.59, 0.4, −0.32)", "distance_to_the_next_valence_band_eV": 0.01}, "structure": {"cell": {"a": 5.305, "b": 9.291, "c": 5.096, "beta": 108.84}, "sites": [["Li", "2a", 0, 0, 0], ["Li", "4g", 0, 0.3115, 0], ["In", "2d", 0, 0.5, 0.5], ["Rh", "4h", 0, 0.1662, 0.5], ["O", "4i", 0.2226, 0, 0.7327], ["O", "8j", 0.2453, 0.3267, 0.7341]], "relaxed_in": "r²SCAN", "starting_structure": "a calculated one from the Alexandria database"}, "ground_state": {"method": "r²SCAN", "program": "dft", "energy_above_hull_meV_per_atom": 5, "magnetic_order": "none"}, "notes_on_the_results": {"notes": ["HSE06 puts the valence top at zone-boundary point k = (0.5, 0.5, −0.5), so the holes' masses may differ from these.", "The gap of these bands, 2.03 eV, is well under HSE06's with spin–orbit coupling, 3.59, but HSE06 can overstate the gaps of such compounds, so either may be the nearer."], "on_the_method": {"known_error": "We have no test on bands as narrow as its holes', whose masses depend strongly on the functional, and whose real carriers often hop as small polarons."}}, "run_times": {"this_property": ["r²SCAN single point with band energies, 5 runs (12 atoms, 80 k-points): from 5 s (bands at 320 k-points) to 15 s (bands at 290 k-points) on 16 vCPUs, summing to 51 s.", "r²SCAN single point with band energies (12 atoms, 80 k-points, bands at 2 k-points): 6 s on 4 vCPUs (Intel Xeon).", "BoltzTraP2, band interpolation and Boltzmann transport (12 atoms, 7 bands, 595 irreducible k-points): 16 s on 4 vCPUs (AMD EPYC).", "Together these used 15 vCPU-minutes."]}}